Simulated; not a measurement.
{"step": "CH3CH(CH3)CHC(CH3)CH3* → CH3C(CH3)CHC(CH3)CH3* + H*", "face": "Ru(10-15)", "about": "Part of a network of reactions for the thermal atomic layer deposition of Ru on itself. The slab was cut from the crystal at rev-vdW-DF2's lattice (a = 2.711, c = 4.276 Å), and is 7.2 Å thick, with its lowest 50% of atoms held. It has narrow (0001) terraces, between steps of both close-packed sorts. In rev-vdW-DF2's tests of this slab with Cl, CO and an adatom, a finer k-mesh than the energies' moved an energy of adsorption by up to 0.01 eV (0.6%), a wider cell (where the site was the same) by 0.01 eV (0.6%), and more held layers by 0.13 eV (7.0%), where the percentages are of those energies' mean size.", "method": "Plane-wave PAW DFT in our DFT code. rev-vdW-DF2 made the structures and vibrations, from starts that learned potentials proposed, and r²SCAN+rVV10, optB88-vdW and RPBE are single points on those structures. optB88-vdW is close kin to rev-vdW-DF2, so their agreement shows little, and RPBE has no dispersion, so it binds large fragments too weakly. A star marks what is adsorbed. Each fragment is alone in its cell on a clean face, where a film that grows is crowded and rough. Energies are electronic, with no zero-point energy unless they say so. The slab is Ru80, with its lowest 40 atoms held, in a cell of 1.35 nm² by 25 Å, with a dipole correction. Its k-mesh is 2×2 shifted for structures and 3×3 for energies, which are extrapolated from a Gaussian smearing of 0.2 eV. Each energy had a search for lower electronic states. rev-vdW-DF2's also tested for a magnet, and the other methods have spin only where it found one. Wavenumbers are with the slab held still, so by the reduced mass the stretch of a bond to one of its atoms is too low, by up to about half where that atom is much the lighter. Reactants and products are each at their lowest found, and apart, from runs that aren't among those timed here. Free molecules and solids were relaxed in rev-vdW-DF2 too, in cells and meshes of their own, and each method has one cutoff for them and the slab. Atoms count as bonded within 1.22 times the sum of their covalent radii plus 0.1 Å, and hollows of different stacking aren't told apart.", "search": "The learned potential PET-MAD began 18 scans and 40 guesses with the bonds half made, and refined the lowest, which it also tried at 24 other places. Another learned potential climbed from 32 copies of the lowest tops. DFT tried 4 of the lowest paths, and a lower one may exist. Moves between sites and conformers are taken to be faster than the step. One calculator jumped between all these structures, which is the likely cause of any warning on its trajectory's energy.", "known_errors": ["Against 15 barriers of small molecules on Ru, Rh, Ir and NiAl, derived from measurements (three are those of functionals that match molecular beams, one of them RPBE), the mean absolute error was 0.41 eV (46% of the mean size) in rev-vdW-DF2, 0.50 (55%) in r²SCAN+rVV10, 0.35 (39%) in optB88-vdW and 0.16 (18%) in RPBE. On average rev-vdW-DF2 put the 7 from the gas 0.56 eV (77%) too low, the 5 splittings on the surface 0.29 eV (31%) too low and the 3 recombinations 0.28 eV (22%) too high. In rev-vdW-DF2, 29 differences between them of over 0.2 eV (0.87 on average) were 58% off, and 86% had the right sign. So rev-vdW-DF2 missed our pass mark (0.2 eV and 25%, with differences under 50% off and 85% right in sign). RPBE met it. Trends between faces are barely tested. No measured case had a halogen, a precursor or a large ligand, or was on Mo or a silicide.", "A random 162 steps were searched again on PET-MAD alone, about three times as hard and from another seed. In rev-vdW-DF2 its top was over 0.1 eV lower (about 14% of a typical barrier) in 24, and that much higher in 11. Only 10 of the lower ones were converged saddles that lead to the products, and those were at most 0.5 eV lower.", "As a test of the program alone, VASP made r²SCAN+rVV10 single points on the same structures for 1099 steps of smaller fragments without spin. Its barriers differed from our DFT code's by a mean 0.004 eV (0.6% of their mean size), and by at most 0.03."], "outcome": "The top is a saddle that was converged on DFT's forces, with a negative curvature along its mode. DFT relaxations from its two sides gave the structures before and after it. Those could stop at 0.05 eV/Å, so either may be a shelf and no true minimum.", "top_above_the_reactants_eV": {"rev-vdW-DF2": 0.18, "r²SCAN+rVV10": 0.23, "optB88-vdW": 0.15, "RPBE": 0.17, "range": "0.08 eV, 44% of their mean size (0.08 eV without RPBE)"}, "top_above_the_free_molecule_eV": {"rev-vdW-DF2": -1.79, "r²SCAN+rVV10": -2.15, "optB88-vdW": -1.76, "RPBE": -0.17, "range": "1.98 eV, 135% of their mean size (0.39 eV without RPBE)", "signs": "agree"}, "reaction_energy_eV": {"rev-vdW-DF2": -0.55, "r²SCAN+rVV10": -0.57, "optB88-vdW": -0.6, "RPBE": -0.48, "range": "0.12 eV, 22% of their mean size (0.05 eV without RPBE)", "signs": "agree"}, "rates": {"about": "By transition-state theory, at kT/h over the highest in free energy of the top and the two sides, with no tunnelling, diffusion or count of equivalent paths. Where two fragments meet, a constant is per site, and is to be multiplied by both coverages. The adsorbate's atoms vibrate harmonically on a rigid slab, with imaginary modes and those under 50 cm⁻¹ raised to that, which understates the entropy of what is loosely bound.", "°C": [200, 300, 400], "forward": {"rev-vdW-DF2_zero_point_change_to_the_top_eV": -0.08, "rev-vdW-DF2_prefactor_over_the_top_at_300_°C_per_s": "1.4e+13", "log10_rate_constant_per_s": {"rev-vdW-DF2": [12.0, 12.3, 12.5], "r²SCAN+rVV10": [11.4, 11.8, 12.0], "optB88-vdW": [12.2, 12.5, 12.6], "RPBE": [12.0, 12.3, 12.5], "range": [0.8, 0.7, 0.6], "range_without_RPBE": [0.8, 0.7, 0.6]}}, "backward": {"rev-vdW-DF2_zero_point_change_to_the_top_eV": 0.03, "rev-vdW-DF2_prefactor_over_the_top_at_300_°C_per_s": "5.1e+12", "log10_rate_constant_per_s": {"rev-vdW-DF2": [4.6, 6.0, 7.0], "r²SCAN+rVV10": [3.8, 5.4, 6.5], "optB88-vdW": [4.3, 5.8, 6.8], "RPBE": [5.4, 6.7, 7.6], "range": [1.6, 1.3, 1.1], "range_without_RPBE": [0.8, 0.6, 0.5]}}, "from_the_gas": {"about": "Of an ideal gas that is trapped at every collision, and then either leaves or takes this step, on 15 sites a nm².", "collisions_per_site_and_s_at_10_Pa": [8100.0, 7400.0, 6800.0], "log10_chance_per_collision": {"rev-vdW-DF2": [0.0, 0.0, 0.0], "r²SCAN+rVV10": [0.0, 0.0, 0.0], "optB88-vdW": [0.0, 0.0, 0.0], "RPBE": [-3.0, -3.4, -3.7], "range": [3.0, 3.4, 3.7], "range_without_RPBE": [0.0, 0.0, 0.0]}}}, "in_rev-vdW-DF2": {"apart": {"CH3CH(CH3)CHC(CH3)CH3*": "C to 1 Ru (×2); H to 1 Ru (×2); C to 2 Ru", "CH3C(CH3)CHC(CH3)CH3*": "C to 1 Ru (×2); C to 2 Ru", "H*": "H to 2 Ru"}, "along_the_path": {"before": {"eV_against_the_top_on_the_structures_mesh": -0.05, "parting_C12–H13_Å": 1.2, "bonded": "C to 1 Ru (×2); C to 2 Ru; H to 1 Ru"}, "top": {"eV_against_the_top_on_the_structures_mesh": 0.0, "parting_C12–H13_Å": 1.43, "bonded": "C to 1 Ru (×2); C to 2 Ru; H to 1 Ru"}, "after": {"eV_against_the_top_on_the_structures_mesh": -0.58, "parting_C12–H13_Å": 2.61, "bonded": "C to 1 Ru (×3); H to 3 Ru"}}, "at_the_top": {"bonds_to_the_slab_Å": {"C5–Ru(s)": [2.13], "C10–Ru(s)": [2.32, 2.51], "C12–Ru(s)": [2.31], "H13–Ru(s)": [1.72]}, "own_bonds_Å": {"C1–C5": 1.52, "C5–C6": 1.52, "C5–C10": 1.47, "C10–C12": 1.48, "C12–C14": 1.53, "C12–C18": 1.52}, "bader_charge_e": -0.22, "bader_charges_e": {"C1": 0.02, "C5": -0.1, "C6": 0.02, "C10": -0.17, "C12": -0.06, "C14": 0.03, "C18": 0.03}, "work_function_eV": {"clean": 4.87, "with_it": 4.24}, "d_band_centre_of_the_bonded_atoms_when_clean_eV": -1.32, "largest_move_of_a_slab_atom_Å": 0.08, "wavenumbers_cm-1": "591i 33 39 75 108 151 177 221 234 245 252 266 278 297 339 384 419 446 539 589 687 736 815 897 920 926 949 961 1001 1030 1033 1076 1099 1163 1225 1276 1340 1348 1350 1366 1386 1401 1410 1421 1426 1430 1435 1442 1459 1761 2868 2883 2917 2922 2937 2975 2985 2986 2993 2999 3013 3026 3041", "structure_Å": "C1 0.00 0.00 2.33; H2 -0.86 -0.35 1.73; H3 -0.24 -0.14 3.40; H4 0.11 1.09 2.15; C5 1.28 -0.75 1.99; C6 2.46 -0.21 2.79; H7 2.35 -0.46 3.86; H8 2.49 0.88 2.71; H9 3.44 -0.59 2.45; C10 1.08 -2.18 1.74; H11 0.02 -2.40 1.57; C12 1.81 -3.37 2.23; H13 2.23 -4.34 1.28; C14 0.85 -4.36 2.91; H15 1.34 -5.33 3.09; H16 0.54 -3.95 3.89; H17 -0.05 -4.53 2.30; C18 3.13 -3.24 2.98; H19 3.87 -2.65 2.42; H20 2.97 -2.77 3.96; H21 3.56 -4.24 3.14; Ru(s) 1.74 -0.59 -0.08; Ru(s) 1.97 -3.31 -0.07"}}, "notes": ["No barrier was sought between the gas and its adsorbed state."], "run_times": ["a search for a fragment's poses with the learned potential PET-MAD (101 atoms): 731 s on 16 vCPUs (AMD EPYC).", "a search for a step's saddles with the learned potential PET-MAD (101 atoms): 1,172 s on 16 vCPUs (AMD EPYC).", "rev-vdW-DF2 search for a saddle and its ends in our DFT code, with the learned potential PET-MAD choosing the steps, 2 runs (101 atoms): 1,383 to 2,212 s each on 16 vCPUs (Intel Xeon).", "rev-vdW-DF2 relaxation of a slab in our DFT code (80 atoms): 45 s on 16 vCPUs (AMD EPYC).", "rev-vdW-DF2 single point on a slab in our DFT code, with a search for lower electronic states, 3 runs (80 to 101 atoms): 31 to 513 s each on 16 vCPUs (AMD EPYC).", "r²SCAN+rVV10 single point on a slab in our DFT code, with a search for lower electronic states, 2 runs (80 to 101 atoms): 170 to 204 s each on 16 vCPUs (AMD EPYC).", "optB88-vdW single point on a slab in our DFT code, with a search for lower electronic states, 2 runs (80 to 101 atoms): 45 to 100 s each on 16 vCPUs (AMD EPYC).", "RPBE single point on a slab in our DFT code, with a search for lower electronic states, 2 runs (80 to 101 atoms): 39 to 53 s each on 16 vCPUs (AMD EPYC).", "searches for saddles and their ends with a learned potential, and not DFT (101 atoms): 26 s on one shared H100.", "rev-vdW-DF2 force constants of an adsorbate by finite differences in our DFT code, 4 runs (101 atoms): 735 to 1,249 s each on 16 vCPUs (AMD EPYC, Intel Xeon)."]}